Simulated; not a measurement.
{"formula": "K2U2HfS6", "space_group": "C2/m", "property": "magnetic ground state among collinear orders", "method": {"name": "r²SCAN+rVV10", "program": "dft", "known_error": "On compounds of Ce, Yb and the actinides in our tests, it told rightly whether a magnet has a net moment or is an antiferromagnet in 29 of 41, and gave moments to 30 of 43 that have no magnetic order. Its competing phases and elements may have used any of our builds. Put on one zero, their energies agreed within 0.13 meV per atom in nine of ten, but about one magnetic run in fifty ended in another state."}, "notes": ["The moments are spins alone, and a site's is that within a sphere whose radius is about 0.4 of its atom's shortest bond.", "The values with spin–orbit coupling rest on a further run, with no atom moved and the spins started along c. All the others leave it out. A small change in an actinide's spin doesn't show that the coupling matters little.", "The polarisation is averaged over about 0.1 eV.", "A partly filled 5f shell has several states in r²SCAN, and a calculation can end in one that is up to 0.1 eV per atom above the lowest, with another gap and another ranking of the magnetic orders.", "The moments on uranium are the spins alone, without the orbital moment, which opposes the spin and is usually as large or larger. The real moments on uranium, and their order, may be quite different, or they may vanish.", "r²SCAN+rVV10 can give a metal moments that are too large, or that the real one lacks, and can choose the wrong order."], "caution": "Some of these results are doubtful; see the notes after them.", "values": {"magnetic_order": "ferromagnetic", "kind_of_order_is_decided_in_this_method": false, "net_moment_μB_per_formula_unit": 6.0, "magnetisation_T": 0.23, "site_moments_μB": {"U": 2.45, "Hf": 0.14}, "spin_polarisation_at_fermi_level_percent": 100, "whole_band_gap_of_the_insulating_spin_eV": 2.86, "with_spin_orbit": {"sizes_of_spin_moments_μB": {"U": 2.3}, "net_spin_moment_μB_per_formula_unit": 5.77}, "without_it_on_the_same_k_points": {"sizes_of_spin_moments_μB": {"U": 2.45}, "net_spin_moment_μB_per_formula_unit": 6.0}, "list_of_orders_from_another_structure_or_filling": [{"order": "spins opposed in none of the U–U pairs at 3.88 Å, half at 4.00 Å and half at 7.73 Å", "energy_meV_per_magnetic_atom": -20}, {"order": "spins opposed in all of the U–U pairs at 3.88 Å, half at 4.00 Å and half at 7.73 Å", "energy_meV_per_magnetic_atom": -1.5}, {"order": "parallel spins", "energy_meV_per_magnetic_atom": 0}, {"order": "spins opposed in none of the U–U pairs at 3.88 Å, none at 4.00 Å and all at 7.73 Å", "energy_meV_per_magnetic_atom": 0.3}]}, "structure": {"cell": {"a": 6.9, "b": 11.754, "c": 7.76, "beta": 107.34}, "sites": [["K", "4g", 0, 0.1711, 0], ["U", "4h", 0, 0.3349, 0.5], ["Hf", "2c", 0, 0, 0.5], ["S", "4i", 0.2383, 0, 0.3], ["S", "8j", 0.223, 0.1559, 0.6995]], "relaxed_in": "r²SCAN+rVV10", "starting_structure": "a calculated one from the Alexandria database"}, "ground_state": {"method": "r²SCAN+rVV10", "program": "dft", "energy_above_hull_meV_per_atom": 33}, "notes_on_the_results": {"notes": ["By their coarse meshes of k-points, the list's energies can be several meV off.", "The magnetic order is undecided, since an order that lay near or below parallel spins in rougher runs has no final run on this structure. The values are for the lowest that has one.", "This is the lowest state found from 11 collinear starts. The list's distances and energies, per U, are from rougher runs with fewer k-points, on the structure to which parallel spins first relaxed. With the two compared states relaxed and with the full k-points, the best other state lies 16.4 meV per U higher. The list leaves out further states, from +8.9 up.", "Parallel spins gain 38 meV per U by a distortion that changes the crystal's symmetry, to which an opposed order led. Much of that gain may come from another filling of the f orbitals, and not from the atoms' moves.", "Another order, which lay 1.5 meV per U below parallel spins in the rougher runs, has no final run on this state's structure. So their lead may be smaller.", "The list is from before parallel spins gained 38 meV per U, so its differences hold much of that gain, and aren't couplings of the spins.", "It is a half-metal, with its gap in the minority spin. r²SCAN puts the filled 5f levels of uranium too high and the empty ones too low, which can close a gap, and then makes its magnetic order and spin polarisation unreliable.", "The ground state's bands, in r²SCAN+rVV10, touch or overlap only slightly, and that functional can close a real gap.", "Spin–orbit coupling takes the ground state's density of states at the Fermi level from 0.08 to 0.05 per eV per atom."]}}